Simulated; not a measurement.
{"formula": "ScMo2AlC2", "space_group": "P6_3/mmc", "property": "optical response and colour of a metal", "method": {"name": "r²SCAN", "program": "dft", "known_error": "In our tests on 21 metals, its reflectance near 633 nm missed the measured one by 4 percentage points in the median, but by 19 to 28 in copper, TiN and AuAl₂, and in an earlier test by 38 in VN."}, "notes": ["The spectrum is that of independent particles, without local fields or spin–orbit coupling. The free electrons' damping isn't calculated, but taken as 0.1 eV. The transitions between bands are smeared by 0.1 eV, and their lifetimes, which would smooth peaks and dips, are left out.", "A reflectance is a flat surface's at normal incidence, and the colour is that of its mirror reflection in daylight. They and ε are means over polarisations. The film is free-standing and has that mean ε, and the sunlight is AM1.5G. The sphere is far smaller than the wavelength, and a value for a range is a mean over photon energy. The dip is the lowest clear local minimum from 390 to 750 nm, and its place is only rough.", "The lowest plasmon is taken as the first energy at which ε₁ rises through zero with an ε₂ under 2, or under 5 if that zero is sharp. The strongest peak of energy loss can lie far higher. Over 8 eV ε₁ often grazes zero, so the plasmon can be many eV wide, and another zero could have counted. Its energy hasn't been tested against measurement."], "values": {"unscreened_plasma_energy_of_free_electrons_eV": 2.83, "least_unscreened_plasma_energy_over_polarisations_eV": 2.44, "polarisation_of_plasmon_and_onset": "across c", "lowest_plasmon_eV": 21.46, "interband_onset_eV": null, "reflectance_percent": {"450 nm": 40, "550 nm": 42, "633 nm": 45, "650 nm": 46}, "permittivity_at_633_nm": {"ε1": 4.3, "ε2": 15}, "dip_in_reflectance": {"wavelength_nm": 480, "reflectance_percent": 38}, "interband_ε2": {"0.5 eV": 43, "0.75 eV": 41, "1 eV": 36, "1.25 eV": 30, "1.5 eV": 21, "2 eV": 14, "3 eV": 16, "5 eV": 13}, "colour_CIELAB": {"L*": 71, "a*": 1, "b*": 2, "C*": 3}, "sunlight_absorbed_by_an_opaque_piece_percent": 49, "daylight_through_a_10_nm_film_percent": 33, "width_of_hyperbolic_range_eV": 0.0, "absorption_of_a_small_sphere_in_water_um2_per_um3": {"400 to 700 nm": 11, "700 to 1350 nm": 5.9}, "mean_interband_ε2_from_800_to_2500_nm": 35}, "structure": {"cell": {"a": 3.04, "c": 19.079}, "sites": [["Sc", "2a", 0, 0, 0], ["Mo", "4f", "1/3", "2/3", 0.1377], ["Al", "2b", 0, 0, 0.25], ["C", "4f", "1/3", "2/3", 0.5759]], "relaxed_in": "r²SCAN", "starting_structure": "a calculated one from the Open Quantum Materials Database"}, "ground_state": {"method": "r²SCAN", "program": "dft", "energy_above_hull_meV_per_atom": 3, "magnetic_order": "none"}, "notes_on_the_results": {"notes": ["The free electrons' plasma energy is 2.83 eV (3.0 across c and 2.4 along c). The plasmon is given for light polarised across c, where the crystal conducts best. That polarisation's ε₁ first rises through zero at 0.50 eV, but with an ε₂ of 55 that is too damped to count as a plasmon. The lowest zero that is sharp, or has little loss, is the plasmon at 21.46 eV.", "Up to 8 eV, the mean ε₂ of the transitions between bands has a local peak of 18 at 3.6 eV. For light polarised across c, the ε₂ of the transitions between bands is already over 1 at 0.3 eV, the lowest energy that is looked at, so no onset is given. A clear window, in which it stays under 1 just above the plasmon, is looked for only where the plasmon lies under 5 eV.", "At 633 nm, depending on the polarisation, it reflects 48% across c and 40% along c, a contrast of 8 points.", "Between 0.5 and 5 eV, a small sphere of it in water absorbs with its most prominent peak at 2.48 eV, where its cross-section for each volume is 14 μm² per μm³ and ε is 2.4 + 13i for the polarisation that absorbs most. By 5 eV that cross-section has risen further, to 34. The sphere's plasmon needs ε₁ near −3.5 and a small ε₂.", "From 5.14 eV to 5.88 eV, ε₁ is negative for one polarisation and positive for another, and that is the widest of several such stretches. But to count as hyperbolic it has to be larger in size than ε₂ in both, and no such range is 0.05 eV wide. Within that stretch it comes nearest at 5.68 eV, where ε is −1.6 + 11i across c and 0.85 + 11i along c."]}, "run_times": {"this_property": ["r²SCAN single point with independent-particle optics (12 atoms, 588 k-points, 131 bands, k·p interpolation between the k-points): 69 s on 4 vCPUs (AMD EPYC)."]}}